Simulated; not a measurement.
{"material": "Na on c-BN(001)", "family": "contacts to nitride semiconductors", "design": {"semiconductor": "c-BN", "face": "(001)", "contact": "Na"}, "name": "Na on c-BN(001)", "semiconductor": "c-BN", "semiconductor_face": "(001)", "contact": "Na", "contact_structure": "bcc", "contact_space_group": "Im-3m", "spin": "none, so any magnetic order is left out", "terminating_element": null, "segregated_element": null, "method": "Periodic cells of alternating semiconductor and contact, each with two interfaces and its own orientation of the contact, which takes the strain. The learned potential PET-MAD chose each cell's endings and arrangement. Our DFT code then relaxed all but the semiconductor's middle in r²SCAN (PAW, 480 eV). A barrier joins r²SCAN's Fermi level to the bulk's HSE06 band edges through the electrostatic potential in that middle, with spin–orbit coupling in the valence edge. It and the interface energy are means of the cell's two interfaces. The interface energy is against the bulk semiconductor and the strained contact, whose strain energy is the learned potential's, at the chemical potentials given, and against the pure element for any added atoms. A relaxation has settled once its forces are under 0.12 eV/Å and the next step promises under 0.03 eV, or once they are under 0.35 eV/Å and two steps have gained under 0.03 eV.", "check_against_measurements": {"summary": "This method failed its comparison with measurements on such contacts. Against published electron barriers of 13 contacts on GaN and AlN, it was 1.16 eV off (root mean square), though studies of n-type and p-type layers differ by more than that among themselves. Within one study, the difference between two contacts was 1.00 eV off, which is worse than the 0.42 eV of predicting none. AlGaN₂, BN, most compounds and interface energies are unchecked. That comparison came before the search was made to favour stoichiometric faces, and a rerun of most of its cases was still worse than predicting none. The calculated gaps of GaN and AlN are 3.15 and 5.61 eV, against a measured 3.43 (Liu et al., MRS Proceedings) and 6.02 (Physical Review B 82, 075208, 2010). So these values are this method's, and aren't known to be a real contact's.", "properties": {}}, "notes": ["with one cell, the barrier is that of the arrangement found, and another search could give a different one", "every interface is clean and at 0 K; the search lets the outer 3 to 4 Å of each crystal mix, which for a reactive metal can take up most or all of the contact, as that may be only 11 Å thick", "the search is short and can miss the lowest arrangement, and the barriers have no image lowering or band bending", "the k-mesh is shifted to leave out the zone's centre, so states at a band's very edge aren't sampled; a negative barrier means that the Fermi level lies in the band, and its size is rough", "VASP supplied the band edges' small steps from the k-mesh to the true extrema, and the spin–orbit shift"], "electron_barrier_eV": 1.32, "hole_barrier_eV": 4.46, "hse06_band_gap_eV": 5.78, "interface_energy_J_per_m2": 4.12, "values_are": "means over the cells", "cells_without_a_result": 0, "barrier_standard_error_eV": 0.33, "barrier_standard_error_is": "from the difference between a cell's two interfaces", "chemical_potentials_against_the_elements_eV": {"B": -1.32, "N": -1.32, "Na": 0.0}, "cells": [{"contact_face": "(100)", "contact_strains_percent": [-4.3, -4.3], "area_angstrom2": 32.6, "formula": "B46N47Na11", "electron_barrier_eV": 1.32, "hole_barrier_eV": 4.46, "interface_energy_J_per_m2": 4.12, "rough_electron_barriers_at_the_semiconductors_upper_and_lower_faces_from_the_field_in_its_middle_eV": [1.65, 1.0], "k_mesh": [6, 6, 1], "largest_force_eV_per_angstrom": 0.147, "relaxation_settled": true, "thickest_mixed_layer_angstrom": 0.0, "contact_atoms": 11, "contact_atoms_over_3.6_angstrom_from_the_semiconductors": 5, "structure_from_the_learned_potential": {"lattice_angstrom": [[2.555, 5.11, 0.0], [-5.11, 2.555, 0.0], [2.956, 1.446, 28.716]], "species": ["Na", "Na", "Na", "Na", "N", "N", "N", "N", "B", "B", "B", "B", "B", "B", "N", "N", "N", "N", "N", "B", "B", "B", "B", "B", "N", "N", "N", "N", "N", "B", "B", "B", "B", "B", "N", "N", "N", "N", "N", "B", "B", "B", "B", "B", "N", "N", "N", "N", "N", "B", "B", "B", "B", "B", "N", "N", "N", "N", "N", "B", "B", "B", "B", "B", "N", "N", "N", "N", "N", "B", "B", "B", "B", "B", "N", "N", "N", "N", "N", "B", "B", "B", "B", "B", "N", "N", "N", "N", "N", "B", "B", "B", "B", "B", "N", "N", "N", "Na", "Na", "Na", "Na", "Na", "Na", "Na"], "cartesian_positions_angstrom": [[-2.672, 3.514, -11.219], [-1.393, 5.924, -9.871], [0.539, 3.45, -9.669], [-0.483, 0.894, -9.694], [-2.884, 4.911, -8.464], [0.283, 5.315, -8.434], [-3.735, 2.491, -8.121], [-1.37, 2.619, -8.119], [-2.635, 3.542, -7.939], [-2.476, 1.581, -7.864], [-2.636, 5.216, -7.129], [-4.761, 2.561, -7.116], [-0.342, 2.545, -7.121], [0.064, 4.998, -7.104], [-0.002, 1.277, -6.398], [-2.56, 6.456, -6.34], [0.001, 3.755, -6.335], [-2.559, 3.964, -6.306], [0.002, 6.256, -6.294], [-3.806, 3.868, -5.41], [-1.3, 1.244, -5.405], [-1.318, 3.837, -5.391], [-1.244, 6.384, -5.388], [1.276, 3.83, -5.379], [-1.288, 2.543, -4.533], [-3.828, 2.567, -4.534], [-1.279, 5.109, -4.502], [1.273, 2.567, -4.509], [1.283, 5.097, -4.512], [-0.002, 5.109, -3.589], [-2.556, 2.555, -3.604], [-2.554, 5.11, -3.588], [0.006, 0.002, -3.596], [-0.008, 2.557, -3.598], [0.0, 6.387, -2.71], [-2.555, 3.832, -2.71], [-2.555, 6.387, -2.71], [0.0, 1.278, -2.71], [0.0, 3.832, -2.71], [1.278, 3.832, -1.807], [-1.278, 1.278, -1.807], [-1.278, 3.832, -1.807], [-1.278, 6.387, -1.807], [-3.832, 3.832, -1.807], [1.278, 5.11, -0.903], [-1.278, 2.555, -0.903], [-1.278, 5.11, -0.903], [-3.832, 2.555, -0.903], [-3.832, 5.11, -0.903], [-2.555, 5.11, 0.0], [0.0, 0.0, 0.0], [0.0, 2.555, 0.0], [0.0, 5.11, 0.0], [-2.555, 2.555, 0.0], [-2.555, 6.387, 0.903], [0.0, 1.278, 0.903], [0.0, 3.832, 0.903], [0.0, 6.387, 0.903], [-2.555, 3.832, 0.903], [-1.278, 3.832, 1.807], [-1.278, 6.387, 1.807], [-3.832, 3.832, 1.807], [1.278, 3.832, 1.807], [-1.278, 1.278, 1.807], [-1.278, 5.11, 2.71], [-3.832, 2.555, 2.71], [-3.832, 5.11, 2.71], [1.278, 5.11, 2.71], [-1.278, 2.555, 2.71], [0.009, 2.558, 3.603], [-0.002, 5.11, 3.591], [-2.561, 2.551, 3.604], [-2.558, 5.103, 3.6], [0.005, 0.005, 3.6], [-2.556, 6.386, 4.508], [-0.008, 3.841, 4.509], [-2.548, 1.266, 4.512], [-2.565, 3.831, 4.513], [0.013, 1.278, 4.513], [-1.265, 6.358, 5.375], [1.263, 3.856, 5.371], [-1.249, 1.255, 5.388], [-1.302, 3.857, 5.391], [-3.83, 3.829, 5.423], [-1.303, 5.108, 6.309], [1.31, 5.111, 6.306], [-1.277, 2.554, 6.308], [-3.8, 2.572, 6.374], [1.249, 2.536, 6.372], [-2.536, 7.375, 7.074], [-2.568, 5.394, 7.076], [-2.499, 2.229, 7.15], [-0.052, 2.888, 7.145], [0.0, 5.11, 7.375], [-2.558, 6.386, 8.064], [-0.196, 3.834, 8.158], [-2.356, 1.278, 8.158], [-1.319, 5.554, 9.685], [1.328, 4.698, 9.675], [-1.299, 2.581, 9.76], [0.065, 5.115, 13.054], [-3.867, 3.878, 12.553], [-2.442, 6.365, 15.354], [-1.465, 2.686, 15.302]]}, "structure_relaxed_in_r2scan": {"lattice_angstrom": [[2.555, 5.11, 0.0], [-5.11, 2.555, 0.0], [2.804, 1.635, 29.842]], "species": ["Na", "Na", "Na", "Na", "N", "N", "N", "N", "B", "B", "B", "B", "B", "B", "N", "N", "N", "N", "N", "B", "B", "B", "B", "B", "N", "N", "N", "N", "N", "B", "B", "B", "B", "B", "N", "N", "N", "N", "N", "B", "B", "B", "B", "B", "N", "N", "N", "N", "N", "B", "B", "B", "B", "B", "N", "N", "N", "N", "N", "B", "B", "B", "B", "B", "N", "N", "N", "N", "N", "B", "B", "B", "B", "B", "N", "N", "N", "N", "N", "B", "B", "B", "B", "B", "N", "N", "N", "N", "N", "B", "B", "B", "B", "B", "N", "N", "N", "Na", "Na", "Na", "Na", "Na", "Na", "Na"], "cartesian_positions_angstrom": [[-2.739, 3.4, -12.292], [-1.422, 5.827, -10.032], [0.5, 3.388, -9.8], [-0.628, 0.857, -10.06], [-2.884, 4.941, -8.429], [0.296, 5.296, -8.429], [-3.726, 2.486, -8.111], [-1.376, 2.622, -8.112], [-2.648, 3.549, -7.979], [-2.469, 1.574, -7.898], [-2.644, 5.22, -7.116], [-4.757, 2.557, -7.149], [-0.345, 2.546, -7.145], [0.083, 4.988, -7.118], [-0.001, 1.273, -6.398], [-2.549, 6.459, -6.325], [-0.0, 3.756, -6.328], [-2.555, 3.964, -6.288], [0.006, 6.251, -6.29], [-3.802, 3.863, -5.435], [-1.298, 1.242, -5.429], [-1.322, 3.84, -5.412], [-1.237, 6.379, -5.407], [1.28, 3.83, -5.394], [-1.289, 2.545, -4.529], [-3.819, 2.566, -4.529], [-1.277, 5.109, -4.493], [1.271, 2.56, -4.507], [1.282, 5.099, -4.507], [-0.0, 5.111, -3.603], [-2.554, 2.555, -3.616], [-2.556, 5.109, -3.603], [0.009, -0.001, -3.617], [-0.007, 2.556, -3.616], [0.0, 6.387, -2.71], [-2.555, 3.832, -2.71], [-2.555, 6.387, -2.71], [0.0, 1.278, -2.71], [0.0, 3.832, -2.71], [1.278, 3.832, -1.807], [-1.278, 1.278, -1.807], [-1.278, 3.832, -1.807], [-1.278, 6.387, -1.807], [-3.832, 3.832, -1.807], [1.278, 5.11, -0.903], [-1.278, 2.555, -0.903], [-1.278, 5.11, -0.903], [-3.832, 2.555, -0.903], [-3.832, 5.11, -0.903], [-2.555, 5.11, 0.0], [0.0, 0.0, 0.0], [0.0, 2.555, 0.0], [0.0, 5.11, 0.0], [-2.555, 2.555, 0.0], [-2.555, 6.387, 0.903], [0.0, 1.278, 0.903], [0.0, 3.832, 0.903], [0.0, 6.387, 0.903], [-2.555, 3.832, 0.903], [-1.278, 3.832, 1.807], [-1.278, 6.387, 1.807], [-3.832, 3.832, 1.807], [1.278, 3.832, 1.807], [-1.278, 1.278, 1.807], [-1.278, 5.11, 2.71], [-3.832, 2.555, 2.71], [-3.832, 5.11, 2.71], [1.278, 5.11, 2.71], [-1.278, 2.555, 2.71], [0.001, 2.554, 3.617], [0.0, 5.111, 3.609], [-2.556, 2.557, 3.617], [-2.558, 5.108, 3.611], [0.003, -0.002, 3.61], [-2.553, 6.385, 4.504], [-0.006, 3.836, 4.512], [-2.548, 1.275, 4.512], [-2.566, 3.837, 4.52], [0.013, 1.271, 4.515], [-1.264, 6.365, 5.399], [1.267, 3.854, 5.397], [-1.251, 1.254, 5.412], [-1.301, 3.858, 5.416], [-3.833, 3.833, 5.449], [-1.3, 5.121, 6.304], [1.303, 5.1, 6.301], [-1.275, 2.554, 6.3], [-3.8, 2.568, 6.367], [1.248, 2.543, 6.367], [-2.551, 7.379, 7.115], [-2.556, 5.396, 7.116], [-2.481, 2.241, 7.165], [-0.069, 2.87, 7.165], [0.002, 5.111, 7.426], [-2.552, 6.388, 8.082], [-0.22, 3.823, 8.153], [-2.329, 1.29, 8.154], [-1.299, 5.653, 9.799], [1.303, 4.575, 9.794], [-1.27, 2.556, 9.866], [0.038, 5.112, 13.288], [-3.824, 3.863, 12.82], [-2.474, 6.435, 15.632], [-1.329, 2.589, 15.589]]}}], "notes_on_the_results": {"known_limit": "This design's search didn't favour stoichiometric faces.", "notes": ["the chemical potentials given are in the middle of the range that the two crystals allow; the search could add or remove atoms at those, as if from a reservoir, and the interface energy includes what that gained; had the two crystals been their only source, with pure elements left over, the same cells would give about 4.4 J/m², or less if those elements reacted in turn"]}, "run_times": ["structure search with the learned potential PET-MAD (104 atoms): 410 s on 16 vCPUs (Intel Xeon).", "r²SCAN relaxation in our DFT code (104 atoms): 89 s on 16 vCPUs (AMD EPYC).", "r²SCAN single point in our DFT code (104 atoms): 184 s on 16 vCPUs (AMD EPYC)."]}